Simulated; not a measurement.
{"formula": "Ca2Rh3PtGe4", "space_group": "P-4m2", "property": "orbital make-up of the electronic states", "method": {"name": "r²SCAN, with Löwdin's projections of the states", "program": "our DFT code", "known_error": "In our tests on 61 crystals, our DFT code and VASP agreed within 0.05 eV on a centre and 1 point on a share nine times in ten, but another choice of orbitals often changes a share by 10 to 60% of itself, and typically moves a centre by 0.1 eV, or by 0.3 for an early metal's d and 0.7 for a metal's p."}, "notes": ["Our DFT code projects the states on free atoms' orbitals, made orthogonal by Löwdin's method, and our own script averages over energy, so counts and shares are approximate.", "A shell's centre is the mean energy of the middle 80% of its filled states, over all its element's atoms, and its marks are the means around their 10% and 90% points. Its count includes its share of the bonds, so a formally empty shell has one too.", "Energies are from the Fermi level, and states are counted down to −12 eV, or −17 for Ge 4s and Ge 4p. A shell may have gaps between its marks, so its centre is a mean and needn't be a level. Weight in a distant band can pull a mark far out, and the centre too.", "Densities of states are of both spins, and are converged to about 5%, except beside narrow peaks and in dips. Those at the Fermi level are averaged over about 0.1 eV, so beside a steep edge they take in its tail.", "The rest of the states lies in shells that aren't named, such as most elements' outer s, or in no orbital, as between the atoms. Most metals' empty p shells aren't projected on, so their neighbours' counts and shares take in part of that weight.", "The empty d shell of Ca is projected on for the shares, and not for the counts.", "The d shell of Ca is wide enough to take in part of the neighbours' states, so its weight at the Fermi level can be too high.", "These states are calculated without spin–orbit coupling, which would split Pt 5d."], "structure": {"cell": {"a": 4.173, "c": 10.305}, "sites": [["Ca", "2g", 0, 0.5, 0.2546], ["Rh", "1a", 0, 0, 0], ["Rh", "2g", 0, 0.5, 0.6284], ["Pt", "1b", 0.5, 0.5, 0], ["Ge", "1c", 0.5, 0.5, 0.5], ["Ge", "1d", 0, 0, 0.5], ["Ge", "2g", 0, 0.5, 0.8655]], "relaxed_in": "r²SCAN", "starting_structure": "a calculated one from the Alexandria database"}, "values": {"filled_shells": {"Rh 4d": {"electrons_per_atom": 8.5, "centre_eV": -2.88, "lower_mark_eV": -5.0, "upper_mark_eV": -1.3}, "Pt 5d": {"electrons_per_atom": 9.0, "centre_eV": -4.17, "lower_mark_eV": -5.9, "upper_mark_eV": -2.2}, "Ge 4s": {"electrons_per_atom": 1.5, "centre_eV": -9.29, "lower_mark_eV": -10.9, "upper_mark_eV": -3.7}, "Ge 4p": {"electrons_per_atom": 2.9, "centre_eV": -3.73, "lower_mark_eV": -6.3, "upper_mark_eV": -0.7}}, "states_at_the_fermi_level_per_eV_per_atom": 0.57, "mean_states_per_eV_per_atom_in_ranges_from_the_fermi_level": {"−1.5 to 0 eV": 0.44, "−0.3 to 0 eV": 0.48, "0 to 0.3 eV": 0.52, "0 to 1.5 eV": 0.47}, "shares_at_the_fermi_level_percent": {"Ge 4p": 36, "Rh 4d": 34, "Ca 3d": 15, "Pt 5d": 5, "Ge 4s": 4, "the rest": 7}, "states_at_the_fermi_level_per_eV_per_atom_of_its_element": {"Ca 3d": 0.42, "Rh 4d": 0.64, "Pt 5d": 0.29, "Ge 4s": 0.051, "Ge 4p": 0.51}}, "ground_state": {"method": "r²SCAN", "program": "our DFT code", "energy_above_hull_meV_per_atom": 80, "magnetic_order": "none"}, "notes_on_the_results": {"notes": ["Within 1.5 eV of the Fermi level the density of states, per eV and atom and averaged over about 0.1 eV, is highest (0.58) at +0.35 eV. Within 1.5 eV of the Fermi level it is lowest (0.32) at +1.45 eV."]}, "run_times": {"this_property": ["Our DFT code, r²SCAN single point with density of states, 2 runs (10 atoms, 324 k-points, 1,792-point k-mesh for the density of states): 17 to 18 s each on 16 vCPUs (AMD EPYC).", "Of these, the runs added for the analysis of the shells (methods run: r²SCAN) used 4.8 vCPU-minutes.", "Of these, the runs added for the analysis of the Fermi level (methods run: r²SCAN) used 4.5 vCPU-minutes.", "A calculation may also rest on runs that weren't added for it."]}}